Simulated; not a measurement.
{"formula": "Hf2Pd9Ag", "space_group": "P4/mmm", "property": "plasma frequency and Fermi velocity", "method": {"name": "r²SCAN", "program": "The DFT code and BoltzTraP2 26.3.1", "known_error": "In our tests on 28 metals, its plasma frequencies missed the measured ones by 13% in the median and were mostly too high, most of all in the magnets Fe and FeSn, at 1.7 and 2.6 times the measured."}, "notes": ["BoltzTraP2 interpolated the bands from 702 irreducible k-points. The sums over the Fermi surface are at 300 K, without spin–orbit coupling. The plasma frequency is Drude's, unscreened. All electrons are taken to have one mean free path λ, which isn't calculated. Correlations that make electrons heavier are left out."], "values": {"plasma_frequency_eV": 3.87, "rms_fermi_velocity_1e5_m_per_s": 4.73, "resistivity_times_mean_free_path_1e-16_ohm_m2": 18.8, "lowest_plasma_frequency_eV": 1.98, "highest_plasma_frequency_eV": 4.53, "resistivity_times_mean_free_path_along_best_axis_1e-16_ohm_m2": 14.3, "resistivity_times_mean_free_path_along_worst_axis_1e-16_ohm_m2": 49.7}, "structure": {"cell": {"a": 3.978, "c": 11.93}, "sites": [["Hf", "2g", 0, 0, 0.3287], ["Pd", "1c", 0.5, 0.5, 0], ["Pd", "2e", 0, 0.5, 0.5], ["Pd", "2h", 0.5, 0.5, 0.3362], ["Pd", "4i", 0, 0.5, 0.1711], ["Ag", "1a", 0, 0, 0]], "relaxed_in": "r²SCAN", "starting_structure": "a calculated one from the Alexandria database"}, "ground_state": {"method": "r²SCAN", "program": "dft", "energy_above_hull_meV_per_atom": 4, "magnetic_order": "none"}, "notes_on_the_results": {"notes": ["The plasma frequency is 4.53 eV in the ab plane and 1.98 along c, with a root mean square of 3.87. On their own k-mesh, these sums have 0.40 states per eV and atom at the Fermi level.", "The resistivity times λ is 14.3 × 10⁻¹⁶ Ω m² in the ab plane and 49.7 along c, with a harmonic mean of 18.8."]}, "run_times": {"this_property": ["r²SCAN single point with band energies (12 atoms, 256 k-points, bands at 50 k-points): 20 s on 4 vCPUs (AMD EPYC).", "r²SCAN single point with band energies, 6 runs (12 atoms, 256 k-points): from 12 s (bands at 126 k-points) to 35 s (bands at 320 k-points) on 16 vCPUs (AMD EPYC), summing to 2.2 min.", "BoltzTraP2, band interpolation and Boltzmann transport, 4 runs (12 atoms): from 6 s (7 bands, 50 irreducible k-points) to 11 s (8 bands, 702 irreducible k-points) on 4 vCPUs (AMD EPYC), summing to 31 s.", "Together these used 39 vCPU-minutes."]}}